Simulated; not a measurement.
{"formula": "Y3Ga4Ge2", "space_group": "P-62m", "property": "orbital make-up of the electronic states", "method": {"name": "r²SCAN, with Löwdin's projections of the states", "program": "our DFT code", "known_error": "In our tests on 61 crystals, our DFT code and VASP agreed within 0.05 eV on a centre and 1 point on a share nine times in ten, but another choice of orbitals often changes a share by 10 to 60% of itself, and typically moves a centre by 0.1 eV, or by 0.3 for an early metal's d and 0.7 for a metal's p."}, "notes": ["Our DFT code projects the states on free atoms' orbitals, made orthogonal by Löwdin's method, and our own script averages over energy, so counts and shares are approximate.", "A shell's centre is the mean energy of the middle 80% of its filled states, over all its element's atoms, and its marks are the means around their 10% and 90% points. Its count includes its share of the bonds, so a formally empty shell has one too.", "Energies are from the Fermi level, and states are counted down to −17 eV. A shell may have gaps between its marks, so its centre is a mean and needn't be a level. Weight in a distant band can pull a mark far out, and the centre too.", "Densities of states are of both spins, and are converged to about 5%, except beside narrow peaks and in dips. Those at the Fermi level are averaged over about 0.1 eV, so beside a steep edge they take in its tail.", "The rest of the states lies in shells that aren't named, such as most elements' outer s, or in no orbital, as between the atoms. Most metals' empty p shells aren't projected on, so their neighbours' counts and shares take in part of that weight.", "The d shell of Y is wide enough to take in part of the neighbours' states, so its weight in the filled states and at the Fermi level can be too high."], "structure": {"cell": {"a": 7.153, "c": 4.125}, "sites": [["Y", "3f", 0.3891, 0, 0], ["Ga", "1a", 0, 0, 0], ["Ga", "3g", 0.7402, 0, 0.5], ["Ge", "2d", "1/3", "2/3", 0.5]], "relaxed_in": "r²SCAN", "starting_structure": "a calculated one from the Alexandria database"}, "values": {"filled_shells": {"Y 4d": {"electrons_per_atom": 2.2, "centre_eV": -2.63, "lower_mark_eV": -7.8, "upper_mark_eV": -0.3}, "Ga 4s": {"electrons_per_atom": 1.1, "centre_eV": -6.64, "lower_mark_eV": -10.1, "upper_mark_eV": -1.9}, "Ga 4p": {"electrons_per_atom": 2.0, "centre_eV": -3.74, "lower_mark_eV": -8.8, "upper_mark_eV": -0.9}, "Ge 4s": {"electrons_per_atom": 1.3, "centre_eV": -9.05, "lower_mark_eV": -10.5, "upper_mark_eV": -4.5}, "Ge 4p": {"electrons_per_atom": 2.9, "centre_eV": -3.11, "lower_mark_eV": -6.5, "upper_mark_eV": -1.3}}, "states_at_the_fermi_level_per_eV_per_atom": 0.38, "mean_states_per_eV_per_atom_in_ranges_from_the_fermi_level": {"−1.5 to 0 eV": 0.35, "−0.3 to 0 eV": 0.43, "0 to 0.3 eV": 0.31, "0 to 1.5 eV": 0.5}, "shares_at_the_fermi_level_percent": {"Y 4d": 59, "Ga 4p": 20, "Ge 4p": 8, "Ga 4s": 7, "Ge 4s": 1, "the rest": 5}, "states_at_the_fermi_level_per_eV_per_atom_of_its_element": {"Y 4d": 0.67, "Ga 4s": 0.061, "Ga 4p": 0.17, "Ge 4s": 0.017, "Ge 4p": 0.14}}, "ground_state": {"method": "r²SCAN", "program": "our DFT code", "energy_above_hull_meV_per_atom": 99, "magnetic_order": "none"}, "notes_on_the_results": {"notes": ["Within 1.5 eV of the Fermi level the density of states, per eV and atom and averaged over about 0.1 eV, is highest (0.83) at +0.80 eV. It stays above half of that from +0.43 to +1.03 eV. Within 1.5 eV of the Fermi level it is lowest (0.16) at −1.40 eV.", "The remaining notes are on the crystal's structure and ground state.", "Another structure of this formula, one from Alexandria in space group C2/m, lies 99 meV per atom below the crystal."]}, "run_times": {"this_property": ["Our DFT code, r²SCAN single point with density of states (9 atoms, 324 k-points, 1,936-point k-mesh for the density of states): 38 s on 16 vCPUs (Intel Xeon)."]}}